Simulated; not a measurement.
{"formula": "TlAuPuTe3", "space_group": "Cmcm", "property": "altermagnetism and spin splitting", "method": {"name": "r²SCAN+rVV10", "program": "dft", "known_error": "Its classing of a given order agreed with a second analysis for all 137 antiferromagnets in our tests, so it is as sure as the calculated order and structure."}, "notes": ["The values leave out spin–orbit coupling.", "The remaining notes are on the crystal's structure and ground state.", "A partly filled 5f shell has several states in r²SCAN, and a calculation can end in one that is up to 0.1 eV per atom above the lowest, with another gap and another ranking of the magnetic orders.", "The moments on plutonium are the spins alone, without the orbital moment, which opposes the spin and is usually as large or larger. The real moments on plutonium, and their order, may be quite different, or they may vanish. With five 5f electrons plutonium's real moment is about 1 μB at most, and with six it is zero, so a larger spin here doesn't mean a larger real moment.", "The ground state leaves out spin–orbit coupling, which may narrow or close its gap.", "Without spin–orbit coupling, a narrow gap in r²SCAN+rVV10 of a compound of Sb, Te, Hg or Tl can be too wide as well as too narrow.", "r²SCAN+rVV10 can choose the wrong magnetic order, or give one to a crystal that really has none."], "structure": {"cell": {"a": 4.327, "b": 15.393, "c": 11.06}, "sites": [["Tl", "4c", 0, 0.2364, 0.25], ["Au", "4c", 0, 0.5303, 0.25], ["Pu", "4a", 0, 0, 0], ["Te", "4c", 0, 0.9148, 0.25], ["Te", "8f", 0, 0.3624, 0.5515]], "relaxed_in": "r²SCAN+rVV10", "starting_structure": "a calculated one from the Alexandria database"}, "values": {"is_altermagnet": false, "largest_spin_moment_within_a_sphere_μB": 4.69, "best_other_order_less_best_altermagnet_meV_per_magnetic_atom": -14}, "ground_state": {"method": "r²SCAN+rVV10", "program": "dft", "energy_above_hull_meV_per_atom": 9, "magnetic_order": "antiferromagnetic"}, "notes_on_the_results": {"notes": ["In the calculated order, spins are parallel out to 4.33 Å, and opposed in all of the Pu–Pu pairs at 5.53 Å and in all at 7.02 Å. The real crystal's pattern can be another.", "It isn't an altermagnet, since a translation takes one spin's atoms to the other's, which makes the two spins' bands the same at every k-point. Of the orders that were searched, the best altermagnet lies 14 meV per Pu higher. That compares the best order of each sort on the structure and k-points of the search's rougher runs, and so leaves out what each gains by relaxing."]}}